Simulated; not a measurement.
{"formula": "C14H15FeNO2", "space_group": "P2_1", "property": "effective masses", "method": {"name": "r²SCAN+rVV10 without spin–orbit coupling or phonons, as the bare bands' conductivity masses, averaged over each edge's carriers at 300 K", "program": "The DFT code and BoltzTraP2 26.3.1"}, "notes": ["A carrier's mass is the harmonic mean over directions.", "The distance to the next band is the least at one k-point, among the states within 0.1 eV of the edge.", "A density-of-states mass gives the effective density of states at 300 K, and can lie under the conductivity mass where a band isn't parabolic.", "Values are capped at 50 mₑ. A heavier mass is only rough, and the interpolation's noise can make it far too light.", "Coordinates of k are in the reciprocal axes of the conventional cell.", "The remaining notes are on the crystal's structure and ground state.", "In a crystal of molecules, the gap in r²SCAN+rVV10 was typically 35 to 45% narrower than by G₀W₀ in our tests."], "caution": "Some of these results are doubtful; see the notes after them.", "values": {"electron_mass_mₑ": 7.8, "electron_masses_by_direction_mₑ": {"along b": 4.1, "at 2° from c": 8.3, "at 2° from the normal to the bc plane": "over 50"}, "electron_density_of_states_mass_mₑ": 6.9, "effective_density_of_conduction_states_at_300_K_per_cm3": 4.5e+20, "conduction_bottom_at": "zone-boundary point k = (0, 0, 0.5)", "distance_to_the_next_conduction_band_eV": 0.0, "hole_mass_mₑ": "over 50", "hole_masses_by_direction_mₑ": {"along b": 47, "at 10° from a": "over 50", "at 10° from the normal to the ab plane": "over 50"}, "hole_density_of_states_mass_mₑ": 25, "effective_density_of_valence_states_at_300_K_per_cm3": 3.1e+21, "valence_top_at": "Γ", "distance_to_the_next_valence_band_eV": 0.0}, "structure": {"cell": {"a": 5.668, "b": 7.367, "c": 13.7, "beta": 91.76}, "sites": [["N", "2a", 0.0998, -0.0004, 0.0376], ["H", "2a", 0.0541, 0.442, 0.1436], ["H", "2a", -0.0011, 0.0942, 0.4858], ["H", "2a", -0.0032, 0.2872, 0.3184], ["H", "2a", 0.0927, 0.6694, 0.9075], ["H", "2a", 0.1673, 0.2425, 0.6238], ["H", "2a", 0.1891, 0.436, 0.792], ["H", "2a", 0.2128, 0.9791, 0.7963], ["H", "2a", 0.215, 0.1817, 0.9307], ["H", "2a", 0.2689, 0.5951, 0.3941], ["H", "2a", 0.3042, 0.5481, 0.6387], ["H", "2a", 0.4296, 0.943, 0.5122], ["H", "2a", 0.3941, 0.6039, 0.0122], ["H", "2a", 0.4296, 0.2553, 0.2415], ["H", "2a", 0.4353, 0.3872, 0.0696], ["H", "2a", 0.5144, 0.6969, 0.2379], ["Fe", "2a", 0.223, 0.9517, 0.3257], ["C", "2a", 0.0284, 0.2546, 0.6757], ["C", "2a", 0.0414, 0.3571, 0.7638], ["C", "2a", 0.1379, 0.925, 0.8632], ["C", "2a", 0.1476, 0.1139, 0.4396], ["C", "2a", 0.1463, 0.2164, 0.351], ["C", "2a", 0.182, 0.8416, 0.1909], ["C", "2a", 0.2021, 0.6769, 0.3341], ["C", "2a", 0.233, 0.0381, 0.9495], ["C", "2a", 0.2431, 0.9213, 0.0985], ["C", "2a", 0.3334, 0.7307, 0.2521], ["C", "2a", 0.3762, 0.0344, 0.4537], ["C", "2a", 0.3742, 0.2005, 0.3104], ["C", "2a", 0.4891, 0.988, 0.9787], ["C", "2a", 0.4837, 0.5885, 0.6263], ["O", "2a", 0.2043, 0.7408, 0.8693], ["O", "2a", 0.4701, 0.9033, 0.074]], "relaxed_in": "r²SCAN+rVV10", "starting_structure": "a measured one from the Crystallography Open Database"}, "ground_state": {"method": "r²SCAN+rVV10", "program": "dft", "energy_above_hull_meV_per_atom": 223, "magnetic_order": "none"}, "notes_on_the_results": {"notes": ["Electrons, whose edge lies at the zone-boundary point k = (0, 0, 0.5): 4.09 mₑ along b, 8.29 at 2° from c and 59 at 2° from the normal to the bc plane, with a harmonic mean of 7.85. Their density-of-states mass, with all bands and valleys, is 6.86 mₑ. At the edge's own wavevector, the next band lies 0.12 eV higher. Among the states within 0.1 eV of the edge, that vertical distance falls to zero.", "Holes, whose edge lies at Γ: 47.3 mₑ along b, 140 at 10° from a and 160 at 10° from the normal to the ab plane, with a harmonic mean of 86. Their density-of-states mass, with all bands and valleys, is 24.5 mₑ. At the edge's own wavevector, the next band lies 0.03 eV lower. Among the states within 0.1 eV of the edge, that vertical distance falls to zero.", "HSE06 puts the conduction bottom near k = (0.25, 0, −0.5), so the electrons' masses may differ from these.", "A check of the slopes at some points suggests that the interpolation makes the holes about 9% too heavy."], "on_the_method": {"known_error": "We have no test on crystals of molecules or on bands as narrow as its electrons' and holes', whose masses depend strongly on the functional, and whose real carriers often hop as small polarons."}}, "run_times": {"this_property": ["r²SCAN+rVV10 single point with band energies, 4 runs (66 atoms, 16 k-points): from 24 s (bands at 33 k-points) to 5.3 min (bands at 320 k-points) on 16 vCPUs, summing to 9.2 min.", "BoltzTraP2, band interpolation and Boltzmann transport (66 atoms, 10 bands, 177 irreducible k-points): 3 s on 4 vCPUs (AMD EPYC).", "Together these used 2.5 vCPU-hours."]}}